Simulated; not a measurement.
{"material": "amorphous La₇₃Si₂₇ oxide", "family": "amorphous high-κ oxides", "design": {"base": "La", "second": "Si", "second_percent": 27, "third": null, "third_percent": 0, "fourth": null, "fourth_percent": 0, "nitrogen": 0}, "nominal_atomic_percent": {"La": 27.7, "O": 62.05, "Si": 10.25}, "method": "One cell of this glass, which learned potentials quenched from the melt and DFT then relaxed. One cell's values scatter about the glass's. Springs kept the hot anions from pairing. So fast a quench leaves more disorder than a real glass has, and the composition may really crystallise or unmix. VASP then calculated the cells in r²SCAN+rVV10 at one k-point, without spin. A cell counts as relaxed if no force is over 0.15 eV/Å. A learned potential proposes how the ions follow a strain or a field, and directions in which it slides are pinned. That can leave one cell's modulus a fifth too high. The moduli are Voigt's averages, an upper bound. Neighbours are counted within 1.32 times the cation's usual distance to its three nearest anions, and their means are over the cations. The mean bond length averages each kind of bond's median. The formation energy is from the elements' crystals and molecules, whose runs had their own cutoff and k-meshes, with no correction. The electrons' responses are plain r²SCAN's. The spectrum is of independent electrons on a finer mesh, with the empty bands raised by HSE06's shift. Tauc's line is fitted where α is 30,000 to 200,000 per cm, and no gap is given where it ends well below the cells' lowest transitions. The index is at 633 nm, from ε∞ in a finite field, with that spectrum's dispersion.", "check_against_measurements": {"summary": "Against measurements on dense films and bulk glasses of oxides and oxynitrides, this method's mean error, and its root-mean-square error in a change, were: density 1% low and 5% (45 cases); Young's modulus 18% low and 21% (29 cases); index 1% high and 3% (34 cases); dielectric constant κ 3% low and 37% (76 cases); Tauc gap 13% low and 23% (31 cases, and 1 with no value). Over amorphous materials of all sorts, they were 1% high and 2% for 50 bond lengths, and 1% high and 13% for 53 coordination numbers. No formation energy or thermal conductivity was compared.", "properties": {"density": {"bar": "met", "least_change_taken_as_resolved": "12%"}, "Young's modulus": {"bar": "missed, with an error in a change of 21% (23% among films), against a bar of 11% and 64% for predicting no change", "least_change_taken_as_resolved": "26%"}, "refractive index": {"bar": "missed, with an error in a change of 4.1% among films, against a bar of 3.5% and 19% for predicting no change", "least_change_taken_as_resolved": "7%"}, "dielectric constant κ": {"bar": "missed, with an error in a change of 37% (45% among films), against a bar of 15% and 90% for predicting no change", "least_change_taken_as_resolved": "57%"}, "Tauc gap": {"bar": "missed, with an error in a change of 23%, against a bar of 9% and 39% for predicting no change", "least_change_taken_as_resolved": "26%"}, "mean bond length": {"bar": "missed, with an error in a change of 2.7% among films, against a bar of 2% and 22% for predicting no change", "least_change_taken_as_resolved": "4%"}, "mean coordination number": {"bar": "missed, with an error in a change of 13% (15% among films), against a bar of 10% and 69% for predicting no change", "least_change_taken_as_resolved": "17%"}}}, "known_limit": "In the comparison with measurements, five of nine films with much La or Zr had a calculated κ of 1.6 to 1.8 times the measured one, though two of LaLuO₃ had a third too little. So a rise in κ that comes from adding either may not be real.", "atoms_in_the_cell": {"La": 28, "O": 62, "Si": 10}, "density_g_per_cm3": 5.46, "youngs_modulus_gpa": 79.218, "mean_coordination": 6.237, "mean_bond_length_angstrom": 2.35, "formation_energy_ev_per_atom": -3.586, "static_dielectric_constant": 18.206, "refractive_index": 1.934, "tauc_gap_ev": 5.557, "bulk_modulus_gpa": 82.874, "shear_modulus_gpa": 29.544, "electronic_dielectric_constant": 3.646, "hse06_gap_between_levels_at_gamma_ev": 5.121, "failures": [], "structure_from_the_learned_potential": {"cubic_cell_side_angstrom": 11.642, "positions_angstrom": {"La": [[2.167, 2.175, 5.318], [3.929, 5.608, 5.379], [7.251, 5.741, 3.683], [0.552, 5.308, 4.199], [10.105, 11.199, 0.974], [9.799, 2.488, 10.925], [6.768, 5.293, 11.261], [10.648, 7.754, 2.075], [9.294, 7.182, 9.577], [0.789, 4.497, 7.982], [5.119, 3.876, 8.39], [4.065, 7.245, 2.182], [10.532, 1.309, 7.189], [7.419, 10.63, 7.718], [2.095, 1.033, 9.352], [8.864, 4.771, 6.61], [6.054, 9.684, 3.88], [1.213, 8.6, 10.635], [5.089, 8.877, 10.825], [6.394, 2.33, 5.063], [3.017, 5.032, 10.947], [1.361, 2.364, 1.441], [10.118, 2.399, 3.679], [2.348, 10.54, 1.907], [6.457, 7.194, 7.037], [6.26, 0.909, 10.953], [10.014, 8.299, 6.136], [3.183, 9.595, 5.925]], "O": [[5.298, 2.341, 1.751], [10.298, 10.554, 7.681], [8.18, 3.649, 4.241], [1.476, 10.266, 4.434], [4.845, 11.478, 1.128], [5.679, 4.972, 1.936], [8.102, 10.0, 5.171], [7.218, 2.981, 7.306], [9.537, 4.905, 11.304], [3.069, 8.815, 0.458], [7.451, 7.822, 11.129], [10.484, 10.37, 4.539], [10.626, 2.101, 1.341], [3.846, 9.385, 3.491], [10.453, 6.347, 7.652], [8.309, 0.952, 8.649], [0.231, 0.132, 2.689], [0.972, 2.165, 7.588], [5.876, 0.409, 6.604], [8.298, 6.842, 5.525], [1.036, 10.358, 8.983], [5.016, 3.996, 10.64], [8.259, 8.445, 7.888], [4.762, 6.632, 11.428], [5.454, 9.196, 6.21], [5.442, 7.104, 4.117], [1.883, 0.634, 11.624], [8.391, 0.8, 0.017], [11.006, 0.552, 9.675], [0.147, 0.857, 5.182], [4.642, 1.351, 8.868], [5.636, 0.484, 3.636], [11.167, 5.339, 1.865], [8.884, 0.862, 5.448], [0.834, 3.064, 3.574], [3.53, 8.54, 8.993], [1.959, 4.441, 5.992], [6.258, 10.599, 9.762], [6.208, 8.618, 1.634], [0.453, 4.146, 11.263], [10.933, 7.278, 4.266], [8.834, 9.244, 1.369], [2.554, 6.295, 3.624], [7.403, 2.992, 10.001], [4.343, 2.457, 6.51], [6.162, 5.018, 5.977], [7.388, 5.839, 8.899], [1.885, 6.52, 9.181], [3.181, 0.166, 6.986], [4.277, 6.117, 8.009], [0.313, 9.397, 1.12], [11.327, 6.792, 11.355], [8.875, 0.093, 3.023], [2.535, 7.476, 6.711], [10.51, 9.492, 10.153], [2.645, 3.626, 9.183], [3.168, 1.095, 2.818], [4.488, 3.643, 3.89], [3.212, 4.035, 1.508], [10.691, 3.713, 5.747], [8.228, 6.804, 1.772], [9.556, 3.211, 8.465]], "Si": [[9.004, 11.168, 4.517], [4.621, 3.776, 2.269], [11.042, 5.25, 0.232], [3.051, 7.19, 8.236], [4.545, 0.996, 7.277], [8.05, 2.527, 8.594], [7.662, 8.168, 1.066], [4.727, 0.892, 2.356], [11.06, 10.629, 9.127], [0.224, 11.212, 4.206]]}}, "structure_relaxed_by_dft": {"cubic_cell_side_angstrom": 11.623, "positions_angstrom": {"La": [[2.165, 2.154, 5.307], [3.93, 5.59, 5.361], [7.231, 5.735, 3.679], [0.562, 5.299, 4.184], [10.073, 11.178, 0.963], [9.799, 2.489, 10.901], [6.754, 5.291, 11.245], [10.628, 7.748, 2.089], [9.27, 7.187, 9.568], [0.773, 4.487, 7.944], [5.133, 3.867, 8.367], [4.056, 7.22, 2.168], [10.509, 1.32, 7.17], [7.408, 10.627, 7.72], [2.104, 1.04, 9.328], [8.866, 4.78, 6.599], [6.014, 9.677, 3.875], [1.205, 8.587, 10.624], [5.083, 8.872, 10.82], [6.406, 2.327, 5.054], [3.011, 4.995, 10.908], [1.367, 2.362, 1.431], [10.104, 2.387, 3.651], [2.345, 10.52, 1.917], [6.436, 7.19, 7.032], [6.239, 0.935, 10.942], [9.986, 8.295, 6.123], [3.155, 9.573, 5.956]], "O": [[5.3, 2.327, 1.724], [10.286, 10.544, 7.652], [8.194, 3.654, 4.23], [1.488, 10.289, 4.452], [4.847, 11.439, 1.129], [5.696, 4.957, 1.91], [8.074, 9.967, 5.146], [7.224, 2.979, 7.29], [9.489, 4.898, 11.311], [3.043, 8.793, 0.462], [7.438, 7.818, 11.114], [10.46, 10.351, 4.521], [10.604, 2.096, 1.34], [3.821, 9.359, 3.472], [10.434, 6.358, 7.65], [8.312, 0.957, 8.639], [0.23, 0.135, 2.67], [0.971, 2.146, 7.562], [5.88, 0.399, 6.577], [8.277, 6.841, 5.512], [1.043, 10.335, 8.96], [5.01, 3.954, 10.626], [8.237, 8.438, 7.883], [4.735, 6.61, 11.39], [5.416, 9.17, 6.209], [5.421, 7.081, 4.114], [1.905, 0.647, 11.595], [8.378, 0.824, 0.007], [11.0, 0.562, 9.664], [0.116, 0.876, 5.16], [4.654, 1.341, 8.851], [5.633, 0.486, 3.64], [11.132, 5.336, 1.882], [8.848, 0.855, 5.453], [0.833, 3.049, 3.561], [3.553, 8.526, 8.968], [1.969, 4.418, 5.976], [6.238, 10.587, 9.757], [6.194, 8.593, 1.648], [0.424, 4.128, 11.25], [10.934, 7.266, 4.277], [8.819, 9.233, 1.395], [2.561, 6.252, 3.596], [7.386, 3.003, 9.984], [4.351, 2.455, 6.488], [6.153, 4.991, 5.976], [7.354, 5.829, 8.885], [1.873, 6.512, 9.184], [3.175, 0.166, 6.964], [4.264, 6.087, 8.011], [0.31, 9.375, 1.117], [11.301, 6.784, 11.344], [8.853, 0.106, 3.014], [2.519, 7.448, 6.708], [10.481, 9.486, 10.134], [2.62, 3.598, 9.164], [3.165, 1.101, 2.822], [4.52, 3.637, 3.877], [3.214, 4.039, 1.503], [10.698, 3.712, 5.773], [8.218, 6.783, 1.774], [9.563, 3.226, 8.458]], "Si": [[8.973, 11.149, 4.505], [4.633, 3.764, 2.249], [11.003, 5.244, 0.245], [3.044, 7.17, 8.234], [4.549, 0.99, 7.256], [8.053, 2.536, 8.586], [7.653, 8.152, 1.077], [4.726, 0.886, 2.351], [11.047, 10.619, 9.106], [0.217, 11.203, 4.194]]}}, "run_times": ["melt and quench on the learned potential PET-MAD-S 1.6 (with VASP's single points, to correct its pressure), 6 runs (100 to 103 atoms): 4,546 to 11,213 s each on 4 vCPUs (AMD EPYC, Intel Xeon).", "r²SCAN+rVV10 relaxation in VASP, 6 runs (100 to 103 atoms): 468 to 1,331 s each on 16 vCPUs (Intel Xeon).", "r²SCAN response to a field in VASP, 4 runs (100 to 103 atoms): 2,333 to 3,627 s each on 16 vCPUs (AMD EPYC, Intel Xeon).", "r²SCAN+rVV10 force constants in VASP, 4 runs (100 to 103 atoms): 811 to 2,081 s each on 16 vCPUs (AMD EPYC, Intel Xeon).", "r²SCAN+rVV10 elastic constants in VASP, 6 runs (100 to 103 atoms): 1,535 to 3,211 s each on 16 vCPUs (AMD EPYC, Intel Xeon).", "HSE06 levels in VASP, 4 runs (100 to 103 atoms): 346 to 565 s each on 16 vCPUs (AMD EPYC, Intel Xeon).", "r²SCAN optical spectrum in VASP, 4 runs (100 to 103 atoms): 1,201 to 2,173 s each on 16 vCPUs (AMD EPYC, Intel Xeon)."]}